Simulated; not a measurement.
{"formula": "C8H22MnSi2", "space_group": "P-1", "property": "band gap", "method": {"name": "HSE06, without phonons or spin–orbit coupling", "program": "dft", "known_error": "In our tests on 44 magnetic insulators of 3d metals, HSE06 missed the measured gap, mostly an edge of absorption, by 0.7 eV on average, and was usually too wide."}, "notes": ["Excitations within a partly filled d shell can absorb light far below this gap.", "Coordinates of k are in the reciprocal axes of the conventional cell.", "The remaining notes are on the crystal's structure and ground state.", "r²SCAN+rVV10 can choose the wrong magnetic order, or give one to a crystal that really has none."], "values": {"band_gap_eV": 4.67, "gap_type": "indirect, but nearly direct", "valence_top_at": "zone-boundary point k = (0, 0.5, −0.5)", "conduction_bottom_at": "zone-boundary point k = (0, 0, 0.5)", "least_direct_gap_eV": 4.68, "least_direct_gap_at": "zone-boundary point k = (0, 0.5, −0.5)"}, "structure": {"cell": {"a": 5.555, "b": 10.14, "c": 10.914, "alpha": 106.69, "beta": 101.99, "gamma": 91.19}, "sites": [["Mn", "2i", 0.2487, 0.4788, 0.4992], ["Si", "2i", 0.0421, 0.2132, 0.2344], ["Si", "2i", 0.4356, 0.3197, 0.724], ["C", "2i", 0.0622, 0.6595, 0.6272], ["C", "2i", 0.1911, 0.2965, 0.1327], ["C", "2i", 0.2324, 0.1555, 0.6365], ["C", "2i", 0.231, 0.9032, 0.8784], ["C", "2i", 0.268, 0.101, 0.2984], ["C", "2i", 0.262, 0.442, 0.8302], ["C", "2i", 0.297, 0.7214, 0.1607], ["C", "2i", 0.4508, 0.6048, 0.3946], ["H", "2i", 0.0674, 0.1691, 0.5683], ["H", "2i", 0.0838, 0.3753, 0.1027], ["H", "2i", 0.0833, 0.4574, 0.7745], ["H", "2i", 0.1278, 0.7295, 0.578], ["H", "2i", 0.1712, 0.1156, 0.709], ["H", "2i", 0.1796, 0.97, 0.9655], ["H", "2i", 0.2314, 0.6292, 0.6834], ["H", "2i", 0.1944, 0.05, 0.36], ["H", "2i", 0.2096, 0.2178, 0.0433], ["H", "2i", 0.2277, 0.3992, 0.9068], ["H", "2i", 0.1925, 0.6262, 0.0946], ["H", "2i", 0.1698, 0.7843, 0.2116], ["H", "2i", 0.3069, 0.9694, 0.8299], ["H", "2i", 0.3326, 0.076, 0.5818], ["H", "2i", 0.3077, 0.0205, 0.2159], ["H", "2i", 0.286, 0.54, 0.3272], ["H", "2i", 0.3803, 0.8447, 0.9119], ["H", "2i", 0.3758, 0.344, 0.1855], ["H", "2i", 0.3647, 0.543, 0.879], ["H", "2i", 0.3799, 0.6956, 0.4552], ["H", "2i", 0.3624, 0.7771, 0.1], ["H", "2i", 0.4434, 0.1587, 0.3552]], "relaxed_in": "r²SCAN+rVV10", "starting_structure": "a measured one from the Crystallography Open Database"}, "ground_state": {"method": "r²SCAN+rVV10", "program": "dft", "energy_above_hull_meV_per_atom": 85, "band_gap_eV": 3.21, "magnetic_order": "antiferromagnetic"}, "notes_on_the_results": {"notes": ["The remaining notes are on the crystal's structure and ground state.", "Its volume ends 8% smaller than in the measured structure from which it began. The calculation leaves out thermal and zero-point expansion."]}, "run_times": {"this_property": ["HSE06 single point with band energies (66 atoms, 12 k-points, bands at 4 k-points, spin-polarised): 71 s on 32 vCPUs (AMD EPYC)."]}}